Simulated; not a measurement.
{"formula": "Na9ScMo6O24", "space_group": "R-3", "property": "spin–orbit splittings at the band edges", "method": {"name": "r²SCAN with spin–orbit coupling", "program": "dft", "known_error": "In our tests on 11 semiconductors with no atom heavier than tellurium, r²SCAN's split-off energies were typically 5% under the measured ones (in Carrier and Wei, arXiv:cond-mat/0403409), while its gaps are usually too narrow, and its spin splittings have had only one test against measurement (Sakano et al., arXiv:1205.3005)."}, "notes": ["The bands, and so the gap, were made self-consistent with spin–orbit coupling, with no atom moved.", "The crystal has an inversion, which with time reversal keeps every level twofold, so no band's spins are split.", "Coordinates of k are in the reciprocal axes of the conventional cell.", "The remaining notes are on the crystal's structure and ground state.", "In a wide-gap oxide of Ti, V, Nb, Ta, Mo or W, the gap in r²SCAN is typically 0 to 15% below the measured edge of absorption, by our tests."], "values": {"r²SCAN_gap_without_the_coupling_eV": 4.61, "r²SCAN_gap_with_the_coupling_eV": 4.6, "valence_top_at": "near k = (0.5, −0.33, 0.08)", "conduction_bottom_at": "Γ", "valence_spin_splitting_meV": 0, "valence_spin_splitting_coefficient_α_eV_Å": 0, "conduction_spin_splitting_meV": 0, "conduction_spin_splitting_coefficient_α_eV_Å": 0}, "structure": {"cell": {"a": 14.918, "c": 19.133}, "sites": [["Na", "18f", 0.0301, 0.2388, 0.2438], ["Na", "18f", 0.0276, 0.237, 0.0509], ["Na", "18f", 0.0257, 0.251, 0.4493], ["Sc", "6c", 0, 0, 0.2574], ["Mo", "18f", -0.0031, 0.8021, 0.3648], ["Mo", "18f", 0.0308, 0.207, 0.8563], ["O", "18f", 0.0011, 0.3987, 0.4927], ["O", "18f", 0.0218, 0.6415, 0.9894], ["O", "18f", 0.0579, 0.8262, 0.4472], ["O", "18f", 0.0579, 0.9226, 0.3175], ["O", "18f", 0.0721, 0.1382, 0.7988], ["O", "18f", 0.0771, 0.2113, 0.9412], ["O", "18f", 0.092, 0.5622, 0.8096], ["O", "18f", 0.0849, 0.5542, 0.2922]], "relaxed_in": "r²SCAN", "starting_structure": "a calculated one from the Materials Project"}, "ground_state": {"method": "r²SCAN", "program": "dft", "energy_above_hull_meV_per_atom": 15, "magnetic_order": "none"}, "notes_on_the_results": {"notes": ["Without the coupling, neither edge is a threefold level that lies clear of the other bands, so no split-off energy is given."]}, "run_times": {"this_property": ["r²SCAN+SOC single point with band energies (80 atoms, 3×3×3 k-mesh, with a search for the band edges over many further k-points): 2.6 min on 16 vCPUs (Intel Xeon)."]}}